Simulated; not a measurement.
{"series": "Binding of C₂O₄²⁻, to give Al(III) with n × oxalate, at a net charge of +3 − 2n", "what_changes": "the number of ligands, n", "about": "These values are gathered from the members' own records, and the series may have further members that aren't given here. A pair of members is compared in the methods that have both. The methods disagree on it if two put it in opposite orders, each by more than any stated margin, and it's otherwise too close to tell if one is within that margin. Signs are counted likewise. A percentage is null where the mean size is within the margin. Agreement between methods doesn't show that they're right.", "quantities": [{"quantity": "log₁₀ K of binding, with 12 outer waters", "methods_and_checks": ["Single points in def2-TZVPD and SMD water, with any CCSD(T) in a local approximation (DLPNO) and near its basis limit, on B3LYP-D4's structures and vibrations of the lowest forms that a learned potential proposed, at 25 °C. Any CCSD(T) has ωB97M-V's outer waters. All methods share their arrangements, which scatter by about 6 kJ/mol a solute, so small differences between members may be chance. Against 553 binding constants that were measured, or follow from measured constants, ωB97M-V's values with 12 outer waters were 2.5 powers of ten off on average (50% of their mean size), with a mean error of +1.8. The other methods' average misses were: PBE0-D3(BJ) 3.3, r²SCAN-D4 2.9, CCSD(T) 2.5 (on 131). Between like-charged cases that differ only in the ion or the ligand, the 2741 changes were off by 67% of their measured mean size, and 92% of the 1754 of a power of ten or more had the right sign. Within one oxidation state, the 2708 changes were off by 67% of their measured mean size, and 92% of the 1736 of a power of ten or more had the right sign. The check of ωB97M-V, whose marks were 2 powers of ten, 50% and 85%, was missed."], "members": [{"member": "n = 1", "note": "[Al(H₂O)₆]³⁺ + C₂O₄²⁻ ⇌ [Al(C₂O₄)(H₂O)₄]⁺ + 2 H₂O.", "ωB97M-V": 12.1, "PBE0-D3(BJ)": 13.2, "r²SCAN-D4": 12.4, "CCSD(T)": 13.9}, {"member": "n = 2", "note": "[Al(C₂O₄)(H₂O)₄]⁺ + C₂O₄²⁻ ⇌ [Al(C₂O₄)₂(H₂O)₂]⁻ + 2 H₂O.", "ωB97M-V": 5.1, "PBE0-D3(BJ)": 4.6, "r²SCAN-D4": 3.2, "CCSD(T)": 5.7}, {"member": "n = 3", "note": "[Al(C₂O₄)₂(H₂O)₂]⁻ + C₂O₄²⁻ ⇌ [Al(C₂O₄)₃]³⁻ + 2 H₂O.", "ωB97M-V": 3.5, "PBE0-D3(BJ)": 3.3, "r²SCAN-D4": 1.5}], "agreement": {"margin": 0.5, "all methods": {"on_each_member's_sign": {"agree": 3, "disagree": 0}, "on_each_pair's_order": {"agree": 3, "disagree": 0}}, "PBE0-D3(BJ) against ωB97M-V": {"on_each_member's_sign": {"agree": 3, "disagree": 0}, "on_each_pair's_order": {"agree": 3, "disagree": 0}, "mean_difference": 0.133, "mean_absolute_difference_as_percent_of_the_mean_size": 8.7, "mean_absolute_difference_in_changes_between_members_as_percent_of_their_mean_size": 18.6}, "r²SCAN-D4 against ωB97M-V": {"on_each_member's_sign": {"agree": 3, "disagree": 0}, "on_each_pair's_order": {"agree": 3, "disagree": 0}, "mean_difference": -1.2, "mean_absolute_difference_as_percent_of_the_mean_size": 20.3, "mean_absolute_difference_in_changes_between_members_as_percent_of_their_mean_size": 26.7}, "CCSD(T) against ωB97M-V": {"on_each_member's_sign": {"agree": 2, "disagree": 0}, "on_each_pair's_order": {"agree": 1, "disagree": 0}, "mean_difference": 1.2, "mean_absolute_difference_as_percent_of_the_mean_size": 14.0, "mean_absolute_difference_in_changes_between_members_as_percent_of_their_mean_size": 17.1}}}, {"quantity": "log₁₀ K of binding, with no outer waters", "methods_and_checks": ["Single points in def2-TZVPD and SMD water, with any CCSD(T) in a local approximation (DLPNO) and near its basis limit, on B3LYP-D4's structures and vibrations of the lowest forms that a learned potential proposed, at 25 °C. Each species' form was chosen by ωB97M-V, allowing for outer waters, and so needn't be its lowest without them, or in another method. Against 553 binding constants that were measured, or follow from measured constants, ωB97M-V's values with no outer waters were 9.3 powers of ten off on average (185% of their mean size), with a mean error of +9.3. The other methods' average misses were: PBE0-D3(BJ) 10.0, r²SCAN-D4 10.1, LC-ωPBE-D3(BJ) 10.4, CCSD(T) 9.1 (on 188). Between like-charged cases that differ only in the ion or the ligand, the 2741 changes were off by 121% of their measured mean size, and 93% of the 1754 of a power of ten or more had the right sign. Within one oxidation state, the 2708 changes were off by 120% of their measured mean size, and 93% of the 1736 of a power of ten or more had the right sign. The check of ωB97M-V, whose marks were 2 powers of ten, 50% and 85%, was missed."], "members": [{"member": "n = 1", "note": "[Al(H₂O)₆]³⁺ + C₂O₄²⁻ ⇌ [Al(C₂O₄)(H₂O)₄]⁺ + 2 H₂O.", "ωB97M-V": 23.8, "PBE0-D3(BJ)": 23.5, "r²SCAN-D4": 23.2, "LC-ωPBE-D3(BJ)": 24.0, "CCSD(T)": 25.6}, {"member": "n = 2", "note": "[Al(C₂O₄)(H₂O)₄]⁺ + C₂O₄²⁻ ⇌ [Al(C₂O₄)₂(H₂O)₂]⁻ + 2 H₂O.", "ωB97M-V": 20.4, "PBE0-D3(BJ)": 20.1, "r²SCAN-D4": 19.9, "LC-ωPBE-D3(BJ)": 20.7, "CCSD(T)": 21.1}, {"member": "n = 3", "note": "[Al(C₂O₄)₂(H₂O)₂]⁻ + C₂O₄²⁻ ⇌ [Al(C₂O₄)₃]³⁻ + 2 H₂O.", "ωB97M-V": 15.5, "PBE0-D3(BJ)": 14.9, "r²SCAN-D4": 14.9, "LC-ωPBE-D3(BJ)": 15.7}], "agreement": {"margin": 0.5, "all methods": {"on_each_member's_sign": {"agree": 3, "disagree": 0}, "on_each_pair's_order": {"agree": 3, "disagree": 0}}, "PBE0-D3(BJ) against ωB97M-V": {"on_each_member's_sign": {"agree": 3, "disagree": 0}, "on_each_pair's_order": {"agree": 3, "disagree": 0}, "mean_difference": -0.4, "mean_absolute_difference_as_percent_of_the_mean_size": 2.0, "mean_absolute_difference_in_changes_between_members_as_percent_of_their_mean_size": 3.6}, "r²SCAN-D4 against ωB97M-V": {"on_each_member's_sign": {"agree": 3, "disagree": 0}, "on_each_pair's_order": {"agree": 3, "disagree": 0}, "mean_difference": -0.567, "mean_absolute_difference_as_percent_of_the_mean_size": 2.8, "mean_absolute_difference_in_changes_between_members_as_percent_of_their_mean_size": 1.2}, "LC-ωPBE-D3(BJ) against ωB97M-V": {"on_each_member's_sign": {"agree": 3, "disagree": 0}, "on_each_pair's_order": {"agree": 3, "disagree": 0}, "mean_difference": 0.233, "mean_absolute_difference_as_percent_of_the_mean_size": 1.2, "mean_absolute_difference_in_changes_between_members_as_percent_of_their_mean_size": 1.2}, "CCSD(T) against ωB97M-V": {"on_each_member's_sign": {"agree": 2, "disagree": 0}, "on_each_pair's_order": {"agree": 1, "disagree": 0}, "mean_difference": 1.25, "mean_absolute_difference_as_percent_of_the_mean_size": 5.7, "mean_absolute_difference_in_changes_between_members_as_percent_of_their_mean_size": 32.4}}}, {"quantity": "the product's shortest bond from the centre to that ligand, in Å", "methods_and_checks": ["B3LYP-D4 in C-PCM water, with no outer waters. Each species' form was chosen by ωB97M-V, allowing for outer waters, and so needn't be its lowest without them, or in another method."], "members": [{"member": "n = 1", "note": "In [Al(C₂O₄)(H₂O)₄]⁺.", "B3LYP-D4": 1.859}, {"member": "n = 2", "note": "In [Al(C₂O₄)₂(H₂O)₂]⁻.", "B3LYP-D4": 1.868}, {"member": "n = 3", "note": "In [Al(C₂O₄)₃]³⁻.", "B3LYP-D4": 1.905}]}]}